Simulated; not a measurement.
{"material": "amorphous SiO₂/largely crystalline HfO₂ with an oxide layer of 75% Ca and 25% Sc", "family": "dipole layers between amorphous silica and largely crystalline hafnia", "design": {"dopant": "Ca", "codopant": "Sc", "share": 25}, "added_cations_1e14_per_cm2": {"Ca": 5.44, "Sc": 1.81}, "method": "Learned potentials made this structure. NEP89 quenched the two films, and PET-MAD relaxed them, and then, with every mass set to 25 u, melted the middle of the stack at 5000 K, held it at 3200 K for 4.5 ps, cooled it to 1400 K in 9 ps and then to 100 K, and relaxed it. r²SCAN at 500 eV (PAW, Γ point, dipole correction) then relaxed it for up to 12 steps, towards 0.12 eV/Å. Atoms tagged 0 stayed where the potentials put them, and those tagged 2 moved as one body. The undoped stacks' and crystalline oxides' values were calculated beforehand in the DFT code, with the same PAW files. A threshold shift is the vacuum step of a blank, which is the same stack with a layer of HfO₂, less this stack's.", "check_against_measurements": "This method missed its check: for six elements, differences between mean shifts were 0.32 V off, where 0.25 was allowed and predicting no change gives 0.44. That supports a large change's direction, and not its size. The other quantities are unchecked. No measured shift was compared for Ca. Measured with Sc alone, in other stacks: −0.05 V for a whole film of its oxide, with fixed charge taken out (Adachi et al., ECS Transactions 11(4), 157, 2007).", "limits": "There is no silicon channel, gate metal or fixed charge, and the layer was put at the interface by hand. The potentials have no explicit long-range electrostatics. PET-MAD's energies favour large dipoles more than r²SCAN's do, so it probably exaggerates differences between layers. The slab's free faces can set its gap. The melt's height is fixed by an assumed volume for each oxide, which the added thickness mostly repeats.", "note": "This is one small glass. Its step scatters from glass to glass by 0.6 to 1.2 V, depending on the layer, so only the mean of many is a prediction. A state's shares are as the DFT code divides it among the atoms, and another division would give other shares.", "zero_of_the_shifts": "The blank only adds HfO₂ to HfO₂, which should shift nothing, yet its vacuum step lies 0.26 ± 0.05 V from that of the stack with no layer, for an unknown cause. So the zero of these shifts is unsure by about that much, and those from the blank were mostly more negative than the measured ones.", "threshold_shift_of_all_cells_V": {"mean": -0.64, "standard_error": 0.078, "cells": 128, "mean_from_the_stack_with_no_layer": -0.376}, "r2SCAN": {"vacuum_step_hafnia_less_silica_eV": -1.489, "slab_gap_eV": 4.138, "highest_filled_state_shares": {"Si": 0.01, "O": 0.92, "Hf": 0.05, "Ca": 0.01, "Sc": 0.01}, "lowest_empty_state_shares": {"Si": 0.01, "O": 0.43, "Hf": 0.53, "Ca": 0.03, "Sc": 0.01}, "threshold_shift_V": -0.205, "largest_force_left_eV_per_angstrom": 0.331, "dopants": {"Ca": {"effective_coordination_number": 4.34, "oxygen_bond_angstrom": 2.334, "share_of_its_oxygens_on_Si": 0.68, "share_of_its_oxygens_on_Hf": 0.36}, "Sc": {"effective_coordination_number": 4.62, "oxygen_bond_angstrom": 2.067, "share_of_its_oxygens_on_Si": 0.7, "share_of_its_oxygens_on_Hf": 0.3}}, "Si_O_Si_bridges": 41, "oxygens_on_one_Si": 14, "O_O_bonds": 0}, "structure_from_the_learned_potentials": {"cell_angstrom": [10.5, 10.5, 29.0], "elements": "Si O O O O O Si O O O O O Si Si O Si O O O Si O O O Si O Si Si Si O O Si Si O Si Si Si O O O Si Si O Si O O Si O O O O O Si O Si O O O O Si O Si O Si O O O O O O O O O O O O O O O Hf Hf O O O O O Hf Hf Hf Hf O O O O O O O Hf O Hf Hf O Hf O Hf Hf O O O O O Hf O O O O O O Hf O O O Hf O O Hf Hf O Hf O O Hf O Hf Hf O Hf O O O O O O Hf Hf Ca O O Ca Sc Ca Ca Ca O O O O Ca O O Sc O", "tags": "11011111001111111000010010000111011000100000100000101010101000101110011111122212122121211121221121222221222111211212211212111112221221221112221111111111111111111", "positions_angstrom": [[10.134, 2.339, 12.048], [1.601, 5.214, 10.501], [5.498, 1.942, 8.049], [5.102, 9.372, 11.989], [8.674, 2.981, 12.515], [6.513, 7.248, 11.338], [2.342, 6.504, 9.746], [0.811, 3.408, 12.331], [8.62, 5.064, 6.95], [3.021, 6.167, 8.256], [4.203, 10.229, 14.337], [7.258, 5.062, 12.022], [6.392, 8.87, 11.103], [7.914, 4.267, 13.285], [3.985, 7.575, 13.74], [7.655, 8.741, 14.957], [7.67, 9.715, 11.546], [2.45, 4.68, 6.047], [6.457, 4.384, 8.279], [3.416, 8.642, 6.511], [3.221, 0.674, 7.69], [8.109, 5.878, 9.562], [1.993, 8.897, 7.307], [6.089, 3.212, 7.227], [9.192, 5.084, 13.948], [8.752, 9.887, 7.572], [2.376, 6.126, 6.741], [6.188, 8.374, 8.062], [5.011, 3.895, 6.224], [3.764, 1.611, 10.182], [1.974, 4.501, 11.919], [4.023, 2.196, 11.722], [9.232, 0.253, 6.272], [7.869, 6.302, 11.119], [9.804, 6.549, 14.486], [0.744, 7.982, 7.833], [3.233, 3.182, 8.042], [9.786, 8.64, 7.744], [1.096, 7.562, 9.377], [7.53, 5.58, 8.066], [8.826, 3.444, 6.851], [0.48, 1.343, 7.89], [0.002, 1.269, 6.33], [3.533, 9.895, 5.48], [2.306, 5.459, 13.159], [3.462, 3.5, 6.443], [7.404, 2.807, 6.38], [4.726, 8.61, 7.444], [8.807, 0.345, 8.891], [3.287, 2.171, 5.536], [6.229, 8.556, 14.188], [3.953, 1.818, 8.591], [3.451, 3.762, 11.657], [2.821, 0.724, 6.083], [3.067, 1.543, 12.903], [9.991, 2.781, 5.923], [5.537, 2.102, 12.137], [9.069, 2.975, 8.393], [4.764, 8.962, 13.511], [6.768, 6.92, 7.644], [9.789, 1.638, 8.95], [0.836, 6.633, 6.903], [3.014, 0.885, 14.417], [7.237, 9.408, 7.398], [3.496, 7.02, 10.677], [10.194, 1.898, 10.485], [0.288, 7.626, 13.774], [3.229, 7.18, 5.83], [1.272, 0.677, 5.569], [8.59, 9.834, 14.248], [9.116, 7.004, 11.741], [6.049, 8.921, 9.551], [1.525, 6.98, 17.909], [9.203, 5.306, 19.909], [8.985, 0.001, 17.962], [10.261, 5.315, 23.47], [2.204, 5.32, 23.51], [7.772, 3.572, 21.702], [2.705, 1.766, 17.934], [1.056, 0.065, 23.09], [1.551, 3.565, 17.625], [10.298, 3.564, 21.513], [2.205, 8.814, 23.51], [6.418, 8.913, 19.362], [5.005, 5.326, 23.451], [0.055, 0.071, 19.329], [3.636, 8.819, 21.975], [0.217, 3.586, 19.405], [2.772, 5.354, 17.99], [3.896, 8.828, 19.864], [5.007, 1.826, 23.453], [1.145, 8.865, 19.494], [10.298, 7.066, 21.514], [5.046, 7.071, 21.493], [0.354, 5.963, 15.59], [9.188, 1.944, 19.692], [8.889, 5.322, 21.998], [6.464, 1.534, 18.938], [8.888, 1.822, 21.997], [1.056, 7.067, 23.092], [7.774, 7.074, 21.702], [6.296, 0.074, 23.085], [5.005, 8.824, 23.449], [2.571, 8.822, 17.912], [1.057, 3.566, 23.092], [2.518, 0.066, 21.692], [5.045, 3.57, 21.497], [1.378, 0.132, 17.661], [6.673, 6.876, 17.79], [4.022, 7.166, 17.993], [6.298, 3.573, 23.085], [1.27, 5.256, 19.626], [3.954, 1.816, 19.786], [7.445, 5.324, 23.514], [3.955, 0.028, 17.824], [2.52, 3.57, 21.695], [10.261, 8.823, 23.469], [8.003, 8.642, 18.178], [8.426, 7.306, 15.014], [2.207, 1.816, 23.509], [7.178, 9.193, 16.419], [6.298, 7.074, 23.082], [6.487, 5.22, 19.718], [9.21, 7.009, 17.966], [5.326, 7.025, 19.435], [7.936, 5.327, 18.326], [1.264, 1.819, 19.502], [3.637, 1.819, 21.978], [7.448, 1.826, 23.52], [7.77, 0.076, 21.703], [5.402, 3.453, 19.315], [7.445, 8.825, 23.515], [3.636, 5.321, 21.977], [5.132, 0.024, 19.423], [2.517, 7.069, 21.69], [8.888, 8.825, 21.996], [9.177, 8.796, 19.889], [1.542, 0.318, 14.692], [6.852, 3.655, 17.678], [5.044, 0.072, 21.496], [10.265, 1.816, 23.466], [10.296, 0.063, 21.51], [0.161, 7.034, 19.417], [8.255, 2.016, 17.853], [4.619, 5.957, 12.104], [9.25, 1.884, 16.009], [10.101, 0.987, 12.925], [4.876, 3.63, 15.646], [2.117, 6.848, 14.729], [0.09, 3.799, 15.825], [7.278, 1.047, 12.787], [4.908, 7.409, 16.01], [2.742, 8.342, 16.01], [3.433, 5.507, 15.998], [3.332, 1.916, 15.665], [4.11, 3.472, 17.816], [9.79, 8.984, 12.142], [3.978, 5.273, 19.736], [9.381, 3.816, 17.826], [10.139, 0.472, 14.927], [6.807, 3.848, 14.346]]}, "structure_after_r2SCAN": {"cell_angstrom": [10.5, 10.5, 29.0], "elements": "Si O O O O O Si O O O O O Si Si O Si O O O Si O O O Si O Si Si Si O O Si Si O Si Si Si O O O Si Si O Si O O Si O O O O O Si O Si O O O O Si O Si O Si O O O O O O O O O O O O O O O Hf Hf O O O O O Hf Hf Hf Hf O O O O O O O Hf O Hf Hf O Hf O Hf Hf O O O O O Hf O O O O O O Hf O O O Hf O O Hf Hf O Hf O O Hf O Hf Hf O Hf O O O O O O Hf Hf Ca O O Ca Sc Ca Ca Ca O O O O Ca O O Sc O", "tags": "11011111001111111000010010000111011000100000100000101010101000101110011111122212122121211121221121222221222111211212211212111112221221221112221111111111111111111", "positions_angstrom": [[10.41, 2.17, 12.066], [1.772, 5.121, 10.458], [5.498, 1.942, 8.049], [5.954, 9.263, 12.161], [8.985, 2.675, 12.79], [6.911, 6.978, 11.298], [2.374, 6.5, 9.741], [1.08, 3.268, 12.31], [8.62, 5.064, 6.95], [3.021, 6.167, 8.256], [4.72, 9.981, 14.168], [7.82, 4.699, 11.763], [6.892, 8.589, 10.998], [8.34, 4.179, 13.215], [4.662, 7.21, 13.398], [8.262, 8.598, 14.862], [8.274, 9.355, 11.096], [2.45, 4.68, 6.047], [6.457, 4.384, 8.279], [3.416, 8.642, 6.511], [3.221, 0.674, 7.69], [8.34, 5.84, 9.424], [1.993, 8.897, 7.307], [6.089, 3.212, 7.227], [9.624, 5.014, 13.748], [8.752, 9.887, 7.572], [2.376, 6.126, 6.741], [6.188, 8.374, 8.062], [5.011, 3.895, 6.224], [3.959, 1.435, 10.154], [2.225, 4.342, 11.817], [4.267, 2.013, 11.672], [9.232, 0.253, 6.272], [8.284, 6.066, 11.017], [10.422, 6.342, 14.338], [0.744, 7.982, 7.833], [3.233, 3.182, 8.042], [9.786, 8.64, 7.744], [1.096, 7.548, 9.394], [7.53, 5.58, 8.066], [8.826, 3.444, 6.851], [0.48, 1.343, 7.89], [0.002, 1.269, 6.33], [3.533, 9.895, 5.48], [2.721, 5.266, 13.009], [3.462, 3.5, 6.443], [7.404, 2.807, 6.38], [4.726, 8.61, 7.444], [8.807, 0.345, 8.891], [3.287, 2.171, 5.536], [6.736, 8.214, 14.416], [3.953, 1.818, 8.591], [3.663, 3.55, 11.494], [2.821, 0.724, 6.083], [3.334, 1.274, 12.796], [9.991, 2.781, 5.923], [5.773, 2.011, 12.202], [9.069, 2.975, 8.393], [5.366, 8.639, 13.57], [6.768, 6.92, 7.644], [9.789, 1.638, 8.95], [0.836, 6.633, 6.903], [3.417, 0.451, 14.225], [7.237, 9.408, 7.398], [3.51, 7.086, 10.646], [10.191, 1.955, 10.468], [0.875, 7.451, 13.643], [3.229, 7.18, 5.83], [1.272, 0.677, 5.569], [8.935, 9.616, 13.818], [9.547, 6.747, 11.613], [6.094, 8.714, 9.615], [2.69, 6.516, 17.464], [10.433, 4.833, 19.51], [10.328, -0.455, 17.487], [11.534, 4.833, 23.064], [3.477, 4.839, 23.103], [9.045, 3.091, 21.295], [3.851, 1.279, 17.618], [2.329, -0.416, 22.684], [2.708, 3.107, 17.366], [11.571, 3.083, 21.106], [3.478, 8.332, 23.103], [7.677, 8.44, 19.029], [6.279, 4.845, 23.045], [1.303, -0.425, 18.943], [4.909, 8.338, 21.568], [1.406, 3.121, 19.034], [3.889, 4.857, 17.679], [5.159, 8.304, 19.402], [6.28, 1.344, 23.046], [2.412, 8.356, 19.148], [11.571, 6.585, 21.107], [6.32, 6.59, 21.086], [0.995, 5.586, 15.311], [10.42, 1.446, 19.328], [10.162, 4.841, 21.591], [7.695, 1.048, 18.569], [10.162, 1.341, 21.591], [2.329, 6.586, 22.685], [9.047, 6.593, 21.295], [7.57, -0.407, 22.678], [6.279, 8.342, 23.042], [3.848, 8.344, 17.568], [2.331, 3.084, 22.686], [3.791, -0.415, 21.285], [6.319, 3.088, 21.09], [2.656, -0.394, 17.37], [7.909, 6.473, 17.39], [5.247, 6.538, 17.509], [7.572, 3.092, 22.678], [2.484, 4.825, 19.266], [5.198, 1.364, 19.385], [8.719, 4.843, 23.108], [5.188, -0.403, 17.422], [3.794, 3.088, 21.288], [11.534, 8.341, 23.063], [9.214, 8.225, 17.774], [9.145, 7.22, 14.999], [3.481, 1.334, 23.103], [8.174, 9.256, 16.314], [7.572, 6.592, 22.675], [7.698, 4.806, 19.315], [10.41, 6.585, 17.606], [6.557, 6.577, 18.987], [9.151, 4.883, 17.938], [2.472, 1.337, 19.169], [4.91, 1.337, 21.571], [8.722, 1.344, 23.113], [9.043, -0.406, 21.296], [6.578, 3.027, 18.865], [8.719, 8.344, 23.109], [4.91, 4.84, 21.571], [6.396, -0.434, 18.994], [3.791, 6.588, 21.284], [10.161, 8.343, 21.589], [10.409, 8.369, 19.468], [2.05, -0.318, 14.453], [8.083, 3.195, 17.391], [6.318, -0.409, 21.09], [11.539, 1.335, 23.059], [11.57, -0.419, 21.104], [1.368, 6.59, 19.012], [9.428, 1.555, 17.515], [4.84, 5.8, 11.711], [10.187, 1.589, 15.604], [10.661, 0.705, 12.66], [5.306, 3.104, 14.958], [2.8, 6.551, 14.64], [1.323, 3.371, 15.495], [7.591, 0.654, 12.346], [5.975, 6.283, 15.421], [3.916, 7.891, 15.665], [4.079, 4.944, 15.559], [3.713, 1.529, 15.426], [5.298, 3.014, 17.306], [10.424, 8.657, 11.792], [5.198, 4.745, 19.348], [10.591, 3.337, 17.466], [10.654, 0.032, 14.584], [7.116, 4.216, 14.244]]}, "run_times": ["melt and quench of 2 cells with the learned potential PET-MAD, 64 runs (161 atoms): 2,062 to 7,058 s each on 4 vCPUs (AMD EPYC, Intel Xeon).", "r²SCAN relaxation, 128 runs (161 atoms): 92 to 856 s each on 16 vCPUs (AMD EPYC, Intel Xeon).", "HSE06 single point, 4 runs (161 atoms): 427 to 442 s each on 16 vCPUs (AMD EPYC)."]}